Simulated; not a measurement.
{"formula": "Tl2TiO3", "space_group": "Pnma", "property": "surface energy and band edges", "of": {"face": "(1 0 0)", "termination": "O, with TlO at 0.53 Å beneath it as cut"}, "method": {"name": "r²SCAN on a slab, with HSE06 for the band edges that are marked so", "program": "dft", "known_error": "In our tests on ten faces, ionisation energies were on average 0.4 eV off in HSE06 and 0.8 in r²SCAN, and up to 1.1 and 1.7 too low (MgO), and seven faces' affinities 0.3 and 0.4 eV off on average, and up to 0.9 and 1.2; the surface energy is untested."}, "notes": ["The cut breaks 10.8 Tl–O (2.42 to 2.57 Å) bonds per nm², for the two new faces together.", "The slab is bare and stoichiometric. A learned potential (PET-OMat) chose its cut and starting positions, from which r²SCAN relaxed it, with its middle held. A reconstruction may have been missed.", "The remaining notes are on the crystal's structure and ground state.", "The gap in r²SCAN is typically 20 to 30% too narrow, by our tests.", "With spin–orbit coupling a gap in r²SCAN is usually too narrow, so it needn't be nearer the real one than the gap without."], "caution": "Some of these results are doubtful; see the notes after them.", "values": {"surface_energy_J_per_m2": 0.32, "ionisation_energy_eV": 5.04, "electron_affinity_eV": 2.68, "ionisation_energy_hse06_eV": 5.31, "electron_affinity_hse06_eV": 2.49, "gap_at_face_eV": 2.36, "tensile_surface_stress_averaged_over_directions_N_per_m": -0.1, "outer_atoms_move_out_from_slab_middle_A": {"O": -0.12}}, "structure": {"cell": {"a": 12.559, "b": 3.793, "c": 9.744}, "sites": [["Tl", "4c", 0.1019, 0.25, 0.1393], ["Tl", "4c", 0.1538, 0.25, 0.7628], ["Ti", "4c", 0.4037, 0.25, 0.9645], ["O", "4c", 0.0546, 0.25, 0.4617], ["O", "4c", 0.3036, 0.25, 0.0937], ["O", "4c", 0.3448, 0.25, 0.7938]], "relaxed_in": "r²SCAN", "starting_structure": "a calculated one from the Materials Project", "slab": {"atoms": 48, "thickness_A": 25.1, "surface_cell": {"a": 3.79, "b": 9.74, "gamma": 90.0}}}, "ground_state": {"method": "r²SCAN", "program": "dft", "energy_above_hull_meV_per_atom": 0, "magnetic_order": "none"}, "notes_on_the_results": {"notes": ["Relaxing moves Tl atoms by up to 1.1 Å, so the values are of a face that has rearranged, and may no longer end as it was cut.", "The values leave out spin–orbit coupling, which takes the crystal's gap from 2.36 to 2.26 eV, and can move both band edges."]}, "run_times": {"this_property": ["The learned potential PET-OMat, first guess at the structure, which DFT may not use (24 atoms): 17 s on 4 vCPUs (Intel Xeon).", "The learned potential PET-OMat, screening and relaxations of candidate slabs, 4 runs: from 66 s (at most 128 atoms, 1 face) to 11 min (at most 128 atoms, 13 faces) on 16 vCPUs (AMD EPYC), summing to 22 min.", "r²SCAN relaxation in a fixed cell, 2 runs (48 atoms, 10 k-points, cell with vacuum): 4.7 min (12 steps) and 7.1 min (22 steps) on 4 vCPUs (Intel Xeon).", "r²SCAN relaxation in a fixed cell, 3 runs (10 k-points, cell with vacuum): from 21 s (24 atoms, 8 steps) to 1.7 min (48 atoms, 14 steps) on 16 vCPUs (Intel Xeon), summing to 3.3 min.", "r²SCAN single point, 8 runs: from 17 s (24 atoms, 36 k-points) to 88 s (48 atoms, 12 k-points, cell with vacuum) on 4 vCPUs, summing to 5.3 min.", "r²SCAN single point, 2 runs (cell with vacuum): 28 s (48 atoms, 18 k-points) and 85 s (72 atoms, 12 k-points) on 16 vCPUs (Intel Xeon).", "r²SCAN single point with band energies, 2 runs (bands at 21 k-points, cell with vacuum): 78 s (72 atoms, 12 k-points) and 78 s (48 atoms, 18 k-points) on 16 vCPUs (Intel Xeon).", "r²SCAN single point with band energies, 2 runs (24 atoms, 24 k-points, bands at 1 k-point): 23 to 27 s each on 4 vCPUs (Intel Xeon).", "HSE06 single point with band energies (24 atoms, 24 k-points, bands at 2 k-points): 40 s on 16 vCPUs (AMD EPYC).", "HSE06 single point, 2 runs (cell with vacuum): 82 s (24 atoms, 8 k-points) and 2.4 min (48 atoms, 4 k-points) on 16 vCPUs (Intel Xeon).", "Together these used 10 vCPU-hours.", "These runs were for 3 cuts of its faces together."]}}